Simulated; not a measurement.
{"step": "Al(Me-amd)I2* → Al(Me-amd)I* + I*", "abbreviations": {"Me-amd": "N,N'-dimethylacetamidinate, C4H9N2"}, "face": "NiAl(110)", "about": "Part of a network of reactions for the thermal atomic layer deposition of NiAl on itself. The slab was cut from the crystal at rev-vdW-DF2's lattice (a = 2.881 Å), and is 6.2 Å thick, with its lowest 50% of atoms held and Al and Ni outermost. In rev-vdW-DF2 it had the lowest surface energy of 8 endings of 5 low-index faces that aren't polar, each in its smallest cell, at chemical potentials midway between those of the film's equilibria with its two neighbouring solids. In rev-vdW-DF2's tests of this slab with Cl, CO and an adatom, a finer k-mesh than the energies' moved an energy of adsorption by up to 0.02 eV (1.2%), a wider cell (where the site was the same) by 0.01 eV (1.1%), and more held layers by 0.04 eV (2.9%), where the percentages are of those energies' mean size.", "method": "Plane-wave PAW DFT in our DFT code. rev-vdW-DF2 made the structures and vibrations, from starts that learned potentials proposed, and r²SCAN+rVV10, optB88-vdW and RPBE are single points on those structures. optB88-vdW is close kin to rev-vdW-DF2, so their agreement shows little, and RPBE has no dispersion, so it binds large fragments too weakly. A star marks what is adsorbed. Each fragment is alone in its cell on a clean face, where a film that grows is crowded and rough. Energies are electronic, with no zero-point energy unless they say so. The slab is Al32Ni32, with its lowest 32 atoms held, in a cell of 0.94 nm² by 25 Å, with a dipole correction. Its k-mesh is 2×2 shifted for structures and 3×3 for energies, which are extrapolated from a Gaussian smearing of 0.2 eV. Each energy had a search for lower electronic states. rev-vdW-DF2's also tested for a magnet, and the other methods have spin only where it found one. Wavenumbers are with the slab held still, so by the reduced mass the stretch of a bond to one of its atoms is too low, by up to about half where that atom is much the lighter. Reactants and products are each at their lowest found, and apart, from runs that aren't among those timed here. Free molecules and solids were relaxed in rev-vdW-DF2 too, in cells and meshes of their own, and each method has one cutoff for them and the slab. Atoms count as bonded within 1.22 times the sum of their covalent radii plus 0.1 Å, and hollows of different stacking aren't told apart.", "search": "The learned potential PET-MAD began 18 scans and 40 guesses with the bonds half made, and refined the lowest, which it also tried at 24 other places. Another learned potential climbed from 32 copies of the lowest tops. DFT tried 1 of the lowest paths, and a lower one may exist. Moves between sites and conformers are taken to be faster than the step. One calculator jumped between all these structures, which is the likely cause of any warning on its trajectory's energy.", "known_errors": ["Against 15 barriers of small molecules on Ru, Rh, Ir and NiAl, derived from measurements (three are those of functionals that match molecular beams, one of them RPBE), the mean absolute error was 0.41 eV (46% of the mean size) in rev-vdW-DF2, 0.50 (55%) in r²SCAN+rVV10, 0.35 (39%) in optB88-vdW and 0.16 (18%) in RPBE. On average rev-vdW-DF2 put the 7 from the gas 0.56 eV (77%) too low, the 5 splittings on the surface 0.29 eV (31%) too low and the 3 recombinations 0.28 eV (22%) too high. In rev-vdW-DF2, 29 differences between them of over 0.2 eV (0.87 on average) were 58% off, and 86% had the right sign. So rev-vdW-DF2 missed our pass mark (0.2 eV and 25%, with differences under 50% off and 85% right in sign). RPBE met it. Trends between faces are barely tested. No measured case had a halogen, a precursor or a large ligand, or was on Mo or a silicide.", "In all 26 whole reactions that were checked against tabulated enthalpies (of metal halides, carbonyls and RuO₄), all four methods put the way from the gaseous precursor to the film too far uphill, by a mean 1.6 to 1.9 eV a molecule (47% to 57% of the mean size). Their spread doesn't show this error, and how it's shared among the steps is unknown.", "A random 162 steps were searched again on PET-MAD alone, about three times as hard and from another seed. In rev-vdW-DF2 its top was over 0.1 eV lower (about 14% of a typical barrier) in 24, and that much higher in 11. Only 10 of the lower ones were converged saddles that lead to the products, and those were at most 0.5 eV lower.", "As a test of the program alone, VASP made r²SCAN+rVV10 single points on the same structures for 1099 steps of smaller fragments without spin. Its barriers differed from our DFT code's by a mean 0.004 eV (0.6% of their mean size), and by at most 0.03."], "outcome": "The top is a saddle that was converged on DFT's forces, with a negative curvature along its mode. DFT relaxations from its two sides gave the structures before and after it. Those could stop at 0.05 eV/Å, so either may be a shelf and no true minimum. The Al–I distance is already 3.49 Å in the minimum before this saddle, which is past what counts as a bond. ", "top_above_the_reactants_eV": {"r²SCAN+rVV10": -0.17, "optB88-vdW": 0.12, "RPBE": -0.34}, "top_above_the_free_molecule_eV": {"r²SCAN+rVV10": -2.07, "optB88-vdW": -1.71, "RPBE": -0.11, "signs": "agree"}, "reaction_energy_eV": {"rev-vdW-DF2": -0.36, "r²SCAN+rVV10": -0.48, "optB88-vdW": -0.27, "RPBE": -0.56, "range": "0.29 eV, 69% of their mean size (0.21 eV without RPBE)", "signs": "agree"}, "rates": {"about": "By transition-state theory, at kT/h over the highest in free energy of the top and the two sides, with no tunnelling, diffusion or count of equivalent paths. Where two fragments meet, a constant is per site, and is to be multiplied by both coverages. The adsorbate's atoms vibrate harmonically on a rigid slab, with imaginary modes and those under 50 cm⁻¹ raised to that, which understates the entropy of what is loosely bound.", "°C": [200, 300, 400], "forward": "In every method its free energy only falls, so it's at the theory's ceiling of kT/h, about 1e13 per s.", "backward": {"rev-vdW-DF2_zero_point_change_to_the_top_eV": -0.01, "rev-vdW-DF2_prefactor_over_the_top_at_300_°C_per_s": "4.9e+13", "log10_rate_constant_per_s": {"rev-vdW-DF2": [7.6, 8.4, 9.0], "r²SCAN+rVV10": [6.3, 7.3, 8.0], "optB88-vdW": [8.6, 9.2, 9.6], "RPBE": [5.5, 6.7, 7.5], "range": [3.1, 2.5, 2.1], "range_without_RPBE": [2.3, 1.9, 1.6]}}, "from_the_gas": {"about": "Of an ideal gas that is trapped at every collision, and then either leaves or takes this step, on 15 sites a nm².", "collisions_per_site_and_s_at_10_Pa": [4200.0, 3800.0, 3500.0], "log10_chance_per_collision": {"rev-vdW-DF2": [0.0, 0.0, 0.0], "r²SCAN+rVV10": [0.0, 0.0, 0.0], "optB88-vdW": [0.0, 0.0, 0.0], "RPBE": [-10.5, -9.9, -9.4], "range": [10.5, 9.9, 9.4], "range_without_RPBE": [0.0, 0.0, 0.0]}}}, "in_rev-vdW-DF2": {"apart": {"Al(Me-amd)I2*": "Al to 2 Al and 2 Ni; N to 1 Al (×2); I to 1 Al", "Al(Me-amd)I*": "Al to 2 Al and 2 Ni; N to 1 Al", "I*": "I to 2 Al and 2 Ni"}, "along_the_path": {"before": {"eV_against_the_top_on_the_structures_mesh": -0.05, "parting_Al1–I17_Å": 3.49, "bonded": "Al to 2 Al and 2 Ni; I to 2 Al and 2 Ni; I to 1 Ni"}, "top": {"eV_against_the_top_on_the_structures_mesh": 0.0, "parting_Al1–I17_Å": 3.19, "bonded": "Al to 2 Al and 2 Ni; I to 2 Al and 2 Ni (×2)"}, "after": {"eV_against_the_top_on_the_structures_mesh": -0.19, "parting_Al1–I17_Å": 4.39, "bonded": "Al to 2 Al and 2 Ni; I to 2 Al and 1 Ni; I to 2 Al and 2 Ni"}}, "at_the_top": {"bonds_to_the_slab_Å": {"Al1–Ni(s)": [2.42, 2.42], "Al1–Al(s)": [2.91, 2.91], "I17–Ni(s)": [2.65, 2.94], "I17–Al(s)": [3.14, 3.17], "I18–Ni(s)": [2.65, 2.95], "I18–Al(s)": [3.15, 3.16]}, "own_bonds_Å": {"Al1–N6": 1.93, "C2–N6": 1.45, "Al1–C7": 2.35, "N6–C7": 1.34, "C7–C8": 1.49, "Al1–N12": 1.93, "C7–N12": 1.34, "N12–C13": 1.44, "Al1–I17": 3.19, "Al1–I18": 3.19}, "bader_charge_e": 0.14, "bader_charges_e": {"Al1": 1.84, "C2": 0.37, "N6": -1.38, "C7": 0.99, "C8": 0.01, "N12": -1.38, "C13": 0.37, "I17": -0.43, "I18": -0.43}, "work_function_eV": {"clean": 4.89, "with_it": 3.18}, "d_band_centre_of_the_bonded_atoms_when_clean_eV": -1.53, "largest_move_of_a_slab_atom_Å": 0.15, "wavenumbers_cm-1": "32i 13 15 27 32 43 44 50 70 75 90 91 94 114 127 153 206 220 256 275 324 494 551 579 589 802 937 1009 1067 1086 1105 1128 1140 1259 1347 1384 1404 1415 1426 1440 1441 1444 1446 1503 1515 2894 2896 2944 2946 2949 3000 3001 3016 3050", "structure_Å": "Al1 0.00 0.00 1.94; C2 2.01 -1.41 4.00; H3 2.60 -1.75 3.14; H4 2.68 -0.83 4.66; H5 1.68 -2.32 4.55; N6 0.90 -0.63 3.52; C7 0.00 0.01 4.29; C8 0.01 0.03 5.78; H9 -1.01 0.07 6.17; H10 0.54 0.93 6.13; H11 0.53 -0.85 6.19; N12 -0.89 0.64 3.52; C13 -2.00 1.43 4.00; H14 -2.50 1.89 3.14; H15 -1.66 2.25 4.67; H16 -2.74 0.82 4.54; I17 1.85 2.58 2.27; I18 -1.83 -2.59 2.28; Al(s) 1.74 -1.23 -0.05; Al(s) -1.74 1.23 -0.05; Ni(s) -0.79 -1.12 -0.06; Ni(s) 0.79 1.12 -0.05; Al(s) -0.07 3.56 -0.05; Al(s) 3.38 1.12 -0.05; Ni(s) 2.49 3.52 -0.13; Al(s) -3.37 -1.12 -0.05; Al(s) 0.07 -3.55 -0.05; Ni(s) -2.48 -3.51 -0.13"}}, "notes": ["In RPBE the reactant lies above the free molecule at this structure, so that method's rates here mean little.", "No barrier was sought between the gas and its adsorbed state.", "In rev-vdW-DF2, r²SCAN+rVV10, RPBE the top lies below the reactants or the products, so the barrier is only the rise to the higher of those."], "run_times": ["a search for a fragment's poses with the learned potential PET-MAD (82 atoms): 1,205 s on 16 vCPUs (AMD EPYC).", "a search for a step's saddles with the learned potential PET-MAD (82 atoms): 725 s on 16 vCPUs (AMD EPYC).", "rev-vdW-DF2 search for a saddle and its ends in our DFT code, with the learned potential PET-MAD choosing the steps, 2 runs (82 atoms): 384 to 630 s each on 16 vCPUs (AMD EPYC).", "rev-vdW-DF2 relaxation of a slab in our DFT code (64 atoms): 23 s on 16 vCPUs (AMD EPYC).", "rev-vdW-DF2 single point on a slab in our DFT code, with a search for lower electronic states, 3 runs (64 to 82 atoms): 12 to 251 s each on 16 vCPUs (AMD EPYC).", "r²SCAN+rVV10 single point on a slab in our DFT code, with a search for lower electronic states, 2 runs (64 to 82 atoms): 68 to 134 s each on 16 vCPUs (AMD EPYC).", "optB88-vdW single point on a slab in our DFT code, with a search for lower electronic states, 2 runs (64 to 82 atoms): 25 to 43 s each on 16 vCPUs (AMD EPYC).", "RPBE single point on a slab in our DFT code, with a search for lower electronic states, 2 runs (64 to 82 atoms): 17 to 50 s each on 16 vCPUs (AMD EPYC).", "searches for saddles and their ends with a learned potential, and not DFT (82 atoms): 29 s on one shared H100.", "rev-vdW-DF2 force constants of an adsorbate by finite differences in our DFT code, 3 runs (82 atoms): 518 to 609 s each on 16 vCPUs (AMD EPYC)."]}